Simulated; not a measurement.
{"formula": "NaBH4", "space_group": "P4_2/nmc", "property": "relaxed structure and ground state", "method": {"name": "MS2", "program": "VASP 6.6.1", "in_general": "The crystal is relaxed with density functional theory in VASP, a plane-wave PAW code, using MS2, a meta-GGA functional, with spin. DFT starts from a learned potential's guess (PET-MAD or PET-OMat) where that lies near the starting structure, and from the starting structure too where the guess goes far. A few collinear magnetic orders are tried wherever a moment survives, and the relaxation keeps the starting symmetry unless such an order lowers it. All this is at 0 K, for perfectly ordered crystals, without zero-point energy, spin–orbit coupling, a Hubbard U or long-range dispersion forces. VASP gives the energies, forces and stresses, and our own optimiser moves the atoms and the cell, with the stress corrected for the finite cutoff. In our tests, runs on one structure settled in states up to 0.17 eV per atom apart, and volumes were up to 8% too small.", "caveats": ["At room temperature it is cubic, with its BH₄ ions oriented at random. This is the ordered tetragonal form that it takes when cold."]}, "values": {"volume_Å3_per_atom": 8.85, "density_g_per_cm3": 1.18, "formation_energy_eV_per_atom": -0.409, "band_gap_eV": 6.86, "least_direct_gap_eV": 6.91, "magnetic_order": "none"}, "structure": {"origin_choice": 2, "cell": {"a": 4.293, "c": 5.762}, "sites": [["Na", "2a", 0.75, 0.25, 0.75], ["B", "2b", 0.75, 0.25, 0.25], ["H", "8g", 0.25, 0.5172, 0.6286]], "relaxed_in": "MS2", "starting_structure": "a calculated one from the Materials Project", "before_relaxation": {"space_group": "P4_2/nmc", "origin_choice": 2, "cell": {"a": 4.276, "c": 5.799}, "sites": [["Na", "2a", 0.75, 0.25, 0.75], ["B", "2b", 0.75, 0.25, 0.25], ["H", "8g", 0.25, 0.5168, 0.6293]]}}, "notes_on_the_results": {"notes": ["Relaxed NaBH₄: space group P4_2/nmc, 12 atoms in the primitive cell, 8.85 Å³ per atom, 1.18 g/cm³", "Neighbours: Na has 12 H (4 at 2.40 and 8 at 2.53 Å). B has 4 H at 1.22 Å. H has 1 B at 1.22 Å and 3 Na (1 at 2.40 and 2 at 2.53 Å).", "Formation energy: −0.409 eV per atom, from bcc Na (space group Im-3m), α-rhombohedral B (space group R-3m) and H₂ molecules.", "Magnetism: no moments survive from a start with parallel spins.", "Band gap (MS2): 6.86 eV, indirect, from Γ to a point near k = (0, 0, 0.22). At their nearest, the two edges' k-points lie 0.24 Å⁻¹ apart. The least direct gap is 6.91 eV, at a point near k = (0, 0, 0.2). Here k is in the reciprocal axes of the conventional cell."]}, "run_times": {"this_calculation": ["VASP, MS2 single point (12 atoms, 54 k-points, spin-polarised, light settings): 72 s on 4 vCPUs (AMD EPYC).", "The learned potential PET-OMat, finite-difference Hessian to precondition DFT's relaxation, 2 runs (12 atoms): 10 to 12 s each on 4 vCPUs (AMD EPYC).", "VASP, MS2 relaxation, 2 runs (12 atoms, 3 steps): 1.9 min (54 k-points) and 2.4 min (245 k-points) on 4 vCPUs.", "VASP, MS2 single point with band energies (12 atoms, 96 k-points, bands at 95 k-points): 2.4 min on 4 vCPUs (Intel Xeon).", "Together these used 33 vCPU-minutes."]}}